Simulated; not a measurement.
{"formula": "Ti3FeAl3Ge2", "space_group": "P-62m", "property": "Bader charges", "method": {"name": "r²SCAN, with Bader's analysis of the density", "program": "our DFT code", "known_error": "In our tests on over 100 crystals, our DFT code's and VASP's mean charges of an element differed by 0.01 e in the median, and by about 0.3 e at most, in perchlorates, where our DFT code's match a calculation with all the electrons."}, "notes": ["A Bader charge is not an oxidation state: in a salt it's usually smaller, and in an alloy it also counts how the atoms share the space.", "Our own script averages the atoms' charges, and gives any maximum of the density on a bond between two like atoms of a non-metal or metalloid to those atoms.", "Electrons between the atoms, as in an electride, count as an atom's unless the density has a maximum there.", "The remaining notes are on the crystal's structure and ground state.", "r²SCAN puts the magnetic metals Cr, Fe and Co too low in energy beside many of their compounds, so one that has been made can seem unstable, most of all where that element is among its competing phases.", "r²SCAN can give a metal moments that are too large, or that the real one lacks, and can choose the wrong order."], "values": {"mean_charges_e": {"Ti": 1.27, "Fe": -3.72, "Al": 1.55, "Ge": -2.38}, "mean_basin_volumes_Å3": {"Ti": 11.3, "Fe": 26.3, "Al": 8.0, "Ge": 26.3}}, "structure": {"cell": {"a": 6.474, "c": 3.767}, "sites": [["Ti", "3f", 0.3875, 0, 0], ["Fe", "1a", 0, 0, 0], ["Al", "3g", 0.7603, 0, 0.5], ["Ge", "2d", "1/3", "2/3", 0.5]], "relaxed_in": "r²SCAN", "starting_structure": "a calculated one from the Alexandria database"}, "ground_state": {"method": "r²SCAN", "program": "our DFT code", "energy_above_hull_meV_per_atom": 79, "magnetic_order": "antiferromagnetic"}, "run_times": {"this_property": ["Our DFT code, r²SCAN single point with Bader charges, 2 runs (18 atoms, 448 k-points, spin-polarised): 58 to 93 s each on 16 vCPUs (AMD EPYC)."]}}